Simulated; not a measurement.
{"material": "amorphous Sb₄₉Ge₁₃Se₃₈", "family": "selector and phase-change alloys", "design": {"base": "Sb", "second": "Ge", "second_percent": 13, "third": "Se", "third_percent": 38, "fourth": null, "fourth_percent": 0}, "nominal_atomic_percent": {"Ge": 13.0, "Sb": 49.0, "Se": 38.0}, "method": "One cell of this glass, which learned potentials quenched from the melt and DFT then relaxed. One cell's values scatter about the glass's. The melts were cooled under a load, which was chosen to bring six trial glasses near their measured densities. So fast a quench leaves more disorder than a real glass has, and the composition may really crystallise or unmix. VASP then calculated the cells in r²SCAN+rVV10 at one k-point, without spin. A cell counts as relaxed if no force is over 0.15 eV/Å. A learned potential proposes how the ions follow a strain or a field, and directions in which it slides are pinned. That can leave one cell's modulus a fifth too high. The moduli are Voigt's averages, an upper bound. Neighbours are counted within 0.4 Å of the sum of their covalent radii but not across four-membered rings, and their means are over the atoms. The mean bond length averages each kind of bond's median. The formation energy is from the elements' crystals and molecules, whose runs had their own cutoff and k-meshes, with no correction. The electrons' responses are plain r²SCAN's. The spectrum is of independent electrons on a finer mesh, with the empty bands raised by HSE06's shift. Tauc's line is fitted where α is 100,000 to 400,000 per cm. The index is at 1550 nm, from that spectrum alone. The index leaves out the defects' absorption, below the Tauc gap or under 0.25 eV in r²SCAN. A nearly gapless cell's index can be a fifth from the others'.", "check_against_measurements": {"summary": "Against measurements on chalcogenide films and glasses, this method's mean error, and its root-mean-square error in a change, were: density 3% low and 4% (32 cases, and 1 with no value); Young's modulus 14% low and 20% (32 cases); index 7% high and 11% (18 cases); dielectric constant κ 4% high and 24% (8 cases, and 2 with no value); Tauc gap 22% low and 29% (27 cases). Over amorphous materials of all sorts, they were 1% high and 2% for 50 bond lengths, and 1% high and 13% for 53 coordination numbers. Between like materials the Tauc gap did no better than predicting no change. There were too few cases to judge dielectric constant κ. No formation energy or thermal conductivity was compared.", "properties": {"density": {"bar": "met", "least_change_taken_as_resolved": "10%"}, "Young's modulus": {"bar": "missed, with an error in a change of 20%, against a bar of 13% and 44% for predicting no change", "least_change_taken_as_resolved": "22%"}, "refractive index": {"bar": "missed, with an error in a change of 11%, against a bar of 3.5% and 22% for predicting no change", "least_change_taken_as_resolved": "13%"}, "mean bond length": {"bar": "missed, with an error in a change of 2.7% among films, against a bar of 2% and 22% for predicting no change", "least_change_taken_as_resolved": "4%"}, "mean coordination number": {"bar": "missed, with an error in a change of 13% (15% among films), against a bar of 10% and 69% for predicting no change", "least_change_taken_as_resolved": "17%"}}, "failed": {"Tauc gap, between like materials": "an error in a change of 29%, against a bar of 9% and 24% for predicting no change"}}, "atoms_in_the_cell": {"Ge": 13, "Sb": 50, "Se": 39}, "density_g_per_cm3": 5.457, "youngs_modulus_gpa": 27.038, "mean_coordination": 2.804, "mean_bond_length_angstrom": 2.683, "formation_energy_ev_per_atom": -0.055, "bulk_modulus_gpa": 20.261, "shear_modulus_gpa": 10.582, "failures": [], "structure_from_the_learned_potential": {"cubic_cell_side_angstrom": 14.362, "positions_angstrom": {"Ge": [[12.873, 7.185, 11.669], [8.635, 12.803, 3.792], [14.233, 12.985, 9.896], [3.391, 6.504, 10.668], [11.412, 9.235, 14.288], [6.684, 2.651, 5.688], [1.732, 3.376, 1.91], [3.171, 0.486, 9.786], [6.272, 6.764, 11.51], [8.486, 3.949, 0.089], [11.263, 7.083, 8.15], [2.453, 11.909, 7.374], [1.585, 13.998, 6.231]], "Sb": [[1.587, 6.949, 3.303], [0.161, 6.753, 7.418], [5.807, 10.478, 10.758], [14.095, 10.76, 11.763], [14.083, 10.648, 4.543], [10.714, 12.758, 9.29], [12.63, 4.737, 3.746], [0.73, 8.088, 12.882], [4.716, 10.509, 7.174], [11.564, 3.797, 8.0], [1.828, 13.629, 2.508], [6.31, 3.491, 9.357], [6.501, 12.378, 0.042], [11.578, 2.193, 1.859], [0.629, 9.934, 7.147], [9.313, 1.303, 11.825], [11.98, 0.351, 11.081], [14.18, 2.722, 5.01], [6.04, 9.49, 0.593], [0.03, 3.862, 7.629], [5.084, 8.44, 3.231], [7.118, 1.277, 2.002], [9.681, 12.354, 1.249], [12.884, 13.805, 13.775], [5.187, 12.236, 4.932], [9.733, 10.347, 10.521], [7.79, 4.662, 7.155], [9.837, 6.719, 1.799], [8.114, 0.392, 5.652], [11.893, 0.934, 7.784], [2.481, 3.597, 4.445], [10.334, 3.976, 12.511], [0.773, 9.515, 2.048], [7.816, 13.5, 8.576], [8.696, 1.831, 9.035], [11.303, 10.246, 3.986], [1.041, 4.328, 12.185], [4.165, 11.855, 12.768], [3.403, 0.853, 4.574], [2.628, 0.97, 13.62], [10.903, 0.979, 5.052], [2.954, 8.755, 5.625], [7.831, 12.443, 11.318], [0.409, 0.856, 8.301], [11.493, 11.459, 12.813], [5.563, 3.273, 3.374], [8.64, 9.509, 7.866], [14.064, 13.505, 4.429], [6.724, 6.107, 3.76], [4.523, 2.135, 7.171]], "Se": [[7.246, 10.864, 4.057], [7.646, 4.849, 11.352], [3.755, 6.693, 1.858], [3.133, 11.3, 3.637], [13.303, 6.941, 5.056], [9.105, 7.045, 4.258], [7.274, 8.827, 12.25], [10.653, 3.741, 5.5], [3.61, 9.702, 14.143], [4.357, 6.318, 12.825], [10.962, 9.165, 6.797], [9.35, 9.293, 1.167], [4.561, 0.734, 11.79], [10.426, 12.312, 5.383], [8.883, 7.194, 8.981], [5.047, 14.155, 8.172], [5.953, 6.241, 6.228], [13.189, 4.93, 10.835], [3.398, 3.326, 0.193], [1.798, 8.232, 10.478], [2.705, 6.513, 6.996], [12.347, 3.367, 14.065], [12.107, 11.977, 2.1], [12.944, 8.174, 1.462], [0.324, 5.323, 1.558], [10.135, 0.441, 0.397], [2.61, 4.347, 10.103], [0.351, 1.482, 1.517], [7.551, 6.117, 0.589], [2.363, 12.331, 9.779], [12.433, 8.606, 9.811], [5.153, 13.891, 1.71], [6.765, 2.38, 14.022], [9.367, 3.565, 2.334], [0.837, 12.451, 13.414], [10.829, 7.303, 12.919], [0.779, 1.749, 11.902], [13.003, 11.882, 8.063], [5.271, 7.107, 9.371]]}}, "structure_relaxed_by_dft": {"cubic_cell_side_angstrom": 14.545, "positions_angstrom": {"Ge": [[13.017, 7.222, 11.825], [8.801, 13.119, 3.975], [14.485, 13.285, 10.048], [3.467, 6.562, 10.88], [11.572, 9.327, 14.493], [6.813, 2.639, 5.723], [1.852, 3.38, 1.94], [3.259, 0.44, 9.994], [6.486, 6.824, 11.535], [8.67, 3.959, 0.091], [11.243, 7.229, 8.19], [2.474, 12.067, 7.505], [1.548, 14.125, 6.366]], "Sb": [[1.624, 7.082, 3.397], [14.509, 6.868, 7.426], [5.881, 10.628, 10.891], [14.258, 10.907, 11.884], [14.188, 10.789, 4.607], [10.898, 12.942, 9.552], [12.872, 4.841, 3.742], [0.689, 8.214, 12.99], [4.694, 10.581, 7.247], [11.784, 3.927, 8.166], [1.692, 13.974, 2.627], [6.331, 3.533, 9.487], [6.427, 12.6, 0.135], [11.606, 1.905, 1.749], [0.624, 10.109, 7.206], [9.445, 1.337, 11.926], [12.168, 0.416, 11.288], [14.398, 2.865, 5.101], [6.114, 9.679, 0.588], [0.066, 4.023, 7.723], [5.08, 8.935, 3.215], [7.095, 1.306, 1.841], [9.698, 12.535, 1.431], [13.028, 13.882, 13.992], [5.212, 12.285, 4.961], [9.863, 10.487, 10.601], [7.784, 4.695, 7.214], [9.972, 6.741, 1.859], [8.384, 0.488, 5.889], [12.115, 1.025, 8.015], [2.594, 3.519, 4.497], [10.51, 3.972, 12.696], [0.758, 9.631, 2.13], [7.888, 13.707, 8.854], [8.738, 1.905, 9.175], [11.369, 10.405, 4.153], [1.034, 4.307, 12.359], [4.232, 11.954, 12.909], [3.352, 0.753, 4.707], [2.774, 0.946, 13.76], [11.154, 1.266, 5.251], [2.876, 8.815, 5.791], [7.949, 12.527, 11.569], [0.466, 0.904, 8.409], [11.623, 11.554, 12.943], [5.758, 3.355, 3.391], [8.809, 9.852, 7.841], [14.165, 13.652, 4.591], [6.644, 6.198, 3.703], [4.77, 2.113, 7.371]], "Se": [[7.418, 11.126, 4.164], [8.057, 5.12, 11.335], [3.745, 7.108, 1.87], [3.51, 11.2, 3.278], [13.427, 7.059, 5.006], [9.077, 6.881, 4.3], [7.412, 8.935, 12.183], [10.861, 3.919, 5.661], [3.695, 9.756, 14.199], [4.626, 6.298, 12.94], [11.228, 9.444, 6.966], [9.541, 9.283, 1.294], [4.713, 0.647, 11.989], [10.596, 12.512, 5.505], [8.842, 7.445, 8.784], [5.146, 14.241, 8.305], [5.826, 6.087, 6.165], [13.382, 4.968, 10.976], [3.41, 3.373, 0.124], [1.871, 8.3, 10.647], [2.537, 6.601, 7.136], [12.492, 3.183, 14.234], [12.15, 12.057, 2.102], [13.236, 8.244, 1.358], [0.408, 5.331, 1.638], [10.151, 0.289, 0.233], [2.63, 4.416, 10.305], [0.412, 1.495, 1.554], [7.758, 6.117, 0.588], [2.381, 12.442, 9.91], [12.519, 8.61, 9.953], [4.933, 14.364, 1.49], [6.822, 2.559, 14.123], [9.511, 3.402, 2.312], [0.752, 12.532, 13.67], [11.004, 7.354, 13.158], [0.833, 1.715, 12.042], [13.116, 12.006, 8.418], [5.286, 7.131, 9.471]]}}, "run_times": ["melt and quench on a learned NEP in LAMMPS, and an anneal on PET-MAD-S 1.6, 6 runs (98 to 102 atoms): 952 to 1,111 s each on 4 vCPUs (AMD EPYC).", "r²SCAN+rVV10 relaxation in VASP, 6 runs (98 to 102 atoms): 585 to 1,316 s each on 16 vCPUs (AMD EPYC, Intel Xeon).", "r²SCAN response to a field in VASP, 2 runs (98 to 102 atoms): 1,867 to 3,390 s each on 16 vCPUs (Intel Xeon).", "r²SCAN+rVV10 force constants in VASP, with no result: 378 s on 16 vCPUs (AMD EPYC).", "r²SCAN+rVV10 elastic constants in VASP, 6 runs (98 to 102 atoms): 629 to 1,150 s each on 16 vCPUs (AMD EPYC, Intel Xeon).", "HSE06 levels in VASP, 4 runs (98 to 102 atoms): 130 to 201 s each on 16 vCPUs (AMD EPYC, Intel Xeon).", "r²SCAN optical spectrum in VASP, 4 runs (98 to 102 atoms): 354 to 620 s each on 16 vCPUs (AMD EPYC, Intel Xeon).", "r²SCAN+rVV10 force constants in VASP (102 atoms): 868 s on 16 vCPUs (AMD EPYC).", "r²SCAN response to a field in VASP, with no result, 2 runs: 109 to 127 s each on 16 vCPUs (AMD EPYC)."]}